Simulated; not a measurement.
{"formula": "CaZn2Ti2O7", "space_group": "Imm2", "property": "piezoelectric response", "method": {"name": "r²SCAN, from the Berry phases and stresses of strained cells, the Born charges and the vibrations at Γ, at 0 K", "program": "dft", "known_error": "In our tests of r²SCAN on three crystals like wurtzite, d₃₃ was 2 to 20% from the measured one, and a soft crystal's coefficients, or those whose electrons' and atoms' parts largely cancel, can be much further off."}, "notes": ["The coefficients are the independent ones of one domain, in Voigt's notation, with x along a and y in the plane of a and b. e is for a held strain, and d for a free crystal. Both change sign in the inverted crystal.", "The remaining notes are on the crystal's structure and ground state.", "In a wide-gap oxide of Ti, V, Nb, Ta, Mo or W, the gap in r²SCAN is typically 0 to 15% below the measured edge of absorption, by our tests."], "structure": {"cell": {"a": 3.569, "b": 16.103, "c": 4.915}, "sites": [["Ca", "2a", 0, 0, 0], ["Zn", "4d", 0, 0.2799, 0.4422], ["Ti", "4d", 0, 0.389, 0.939], ["O", "2b", 0, 0.5, 0.8087], ["O", "4d", 0, 0.1166, 0.3151], ["O", "4d", 0, 0.2665, 0.8498], ["O", "4d", 0, 0.3985, 0.3032]], "relaxed_in": "r²SCAN", "starting_structure": "a calculated one from the Alexandria database"}, "values": {"largest_longitudinal_e_C_per_m2": 1.42, "largest_longitudinal_d_pC_per_N": 14.6, "largest_shear_d_pC_per_N": 19.0, "size_of_hydrostatic_d_pC_per_N": 6.3, "largest_longitudinal_g_mV_m_per_N": 123, "largest_thickness_coupling_k2_percent": 12.4, "largest_shear_thickness_coupling_k2_percent": 8.7, "largest_clamped_film_e31f_C_per_m2": 0.88, "largest_harvesting_figure_GPa": 6.9, "e_C_per_m2": {"e15": 0.83, "e24": 0.81, "e31": -0.11, "e32": 0.27, "e33": 1.42}, "d_pC_per_N": {"d15": 19.0, "d24": 14.7, "d31": -5.6, "d32": -2.7, "d33": 14.6}, "elastic_constants_GPa": {"C11": 173, "C12": 106, "C13": 79.2, "C22": 179, "C23": 92.7, "C33": 145, "C44": 54.9, "C55": 43.5, "C66": 69.0}}, "ground_state": {"method": "r²SCAN", "program": "dft", "energy_above_hull_meV_per_atom": 58, "magnetic_order": "none"}, "notes_on_the_results": {"notes": ["The longitudinal e is largest in size along c, at +1.42 C/m². Of that, −0.80 comes from the electrons with the atoms held, and +2.22 from the atoms' shifts.", "A plate's most nearly longitudinal thickness vibration has a coupling k² of up to 12.4%, with the plate's normal along c. Along it, the static permittivity with the cell held is 11.1, and the stiffness against stretching is 145 GPa. A shear thickness vibration's k² is up to 8.7%, with the normal along a. Its motion is along (x, y, z) = (0.00, 0.00, 1.00), with an e of 0.83 C/m² in size and a stiffness at zero field of 43.5 GPa. The static permittivity along that normal is 18.5.", "In a film that its substrate holds in the plane, the transverse coefficient e₃₁,f, which is the charge on its faces for a stretch in the plane, is up to 0.88 C/m² in size, with the film's normal along c. With that normal, e₃₁,f is −0.88 C/m² for a stretch along (x, y, z) = (1.00, 0.00, 0.00), against −0.63 for one across that. Of the −0.88, +0.84 comes from the electrons with the atoms held, and −1.72 from the atoms' shifts. The harvesting figure e₃₁,f²/ε is up to 6.9 GPa, with the normal along c, where the film's relative permittivity is 12.6.", "In size, the largest longitudinal d is 14.6 pC/N, along c. The largest voltage coefficient g of a plate with electrodes on its faces, which is d over the free crystal's permittivity, both along its normal, is 123 mV m/N, along c. The largest shear coefficient of any cut is 19.0 pC/N in size, with the field along a, and the shear in a plane that contains the field. The hydrostatic coefficient, which is the polarisation that an equal pressure on all sides gives, is 6.3 pC/N in size. For a field along the polar axis, in whichever sense gives the larger result, the least of the three principal strain coefficients is −5.6 pC/N."]}, "run_times": {"this_property": ["r²SCAN DFPT Γ-point phonons, permittivity and Born charges with their ground state (12 atoms, 80 k-points, further k-points of its own for the field's response): 13 s on 16 vCPUs (AMD EPYC).", "r²SCAN single point with Berry-phase polarisation, 7 runs (12 atoms, 7×7×7 k-mesh): 31 to 45 s each on 4 vCPUs (Intel Xeon), summing to 4.8 min.", "Together these used 23 vCPU-minutes."]}}